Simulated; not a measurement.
{"formula": "ZrS2", "space_group": "R-3m", "property": "band gap under pressure", "method": {"name": "r²SCAN+rVV10, from cells of slightly less and more volume with the shape and atoms relaxed, at 0 K", "program": "dft", "known_error": "In our tests of r²SCAN on nine mostly stiff crystals without moments, the gap's dE/d ln V was on average 1.0 eV from the measured one and its dE/dP 7 meV per GPa, though a soft crystal's error per GPa can be many times that."}, "notes": ["Its molecules, chains or layers are only weakly bound to one another, so the modulus, and any slope per GPa, is rough.", "The remaining notes are on the crystal's structure and ground state.", "The gap in r²SCAN+rVV10 is typically 20 to 30% too narrow, by our tests."], "structure": {"cell": {"a": 3.676, "c": 35.553}, "sites": [["Zr", "6c", 0, 0, 0.0824], ["S", "6c", 0, 0, 0.2104], ["S", "6c", 0, 0, 0.3752]], "relaxed_in": "r²SCAN+rVV10", "starting_structure": "a calculated one from the Alexandria database"}, "values": {"gap_slope_with_pressure_meV_per_GPa": -159, "gap_slope_with_log_volume_eV": 4.49, "least_direct_gap_slope_with_log_volume_eV": 3.76, "hydrostatic_bulk_modulus_GPa": 28.3}, "measured": ["Measured on ZrS2 (P-3m1): bulk modulus 32.7 GPa (powder, synchrotron XRD without pressure medium)."], "ground_state": {"method": "r²SCAN+rVV10", "program": "dft", "energy_above_hull_meV_per_atom": 0, "band_gap_eV": 1.13, "magnetic_order": "none"}, "notes_on_the_results": {"notes": ["With 2% less and more volume (steps of 0.02 in ln V), and the shape and atoms relaxed, the pressure changes by +0.64 and −0.49 GPa, which is a bulk modulus of 28.3 GPa. Each 1% of volume changes a by 0.12% and c by 0.76%.", "The r²SCAN+rVV10 gap changes by −91 meV when squeezed and by +89 meV when stretched, so dE/d ln V is 4.49 eV and dE/dP is −158.6 meV per GPa.", "The least direct gap changes by −78 meV when squeezed and by +72 meV when stretched, so its dE/d ln V is 3.76 eV and its dE/dP is −132.7 meV per GPa."]}, "run_times": {"this_property": ["r²SCAN+rVV10 relaxation in a fixed cell, 5 runs (6 atoms, 338 k-points): from 7 s (1 step) to 10 s (4 steps) on 16 vCPUs (AMD EPYC), summing to 40 s.", "r²SCAN+rVV10 single point with band energies, 3 runs (6 atoms, 100 k-points): from 6 s to 7 s (both of those: bands at 23 k-points) on 4 vCPUs (AMD EPYC), summing to 20 s.", "Together these used 12 vCPU-minutes."]}}